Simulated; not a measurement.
{"formula": "Ba2BiInSe5", "space_group": "Cmc2_1", "property": "band gap under pressure", "method": {"name": "r²SCAN+rVV10, from cells of slightly less and more volume with the shape and atoms relaxed, at 0 K", "program": "dft", "known_error": "In our tests of r²SCAN on nine mostly stiff crystals without moments, the gap's dE/d ln V was on average 1.0 eV from the measured one and its dE/dP 7 meV per GPa, though a soft crystal's error per GPa can be many times that."}, "notes": ["The slopes leave out spin–orbit coupling, which can change them."], "caution": "Some of these results are doubtful; see the notes after them.", "structure": {"cell": {"a": 4.325, "b": 19.093, "c": 13.23}, "sites": [["Ba", "4a", 0, 0.1134, 0], ["Ba", "4a", 0, 0.129, 0.3735], ["Bi", "4a", 0, 0.2163, 0.6632], ["In", "4a", 0, 0.442, 0.2438], ["Se", "4a", 0, 0.045, 0.6322], ["Se", "4a", 0, 0.2847, 0.0177], ["Se", "4a", 0, 0.3125, 0.32], ["Se", "4a", 0, 0.3585, 0.6843], ["Se", "4a", 0, 0.4957, 0.914]], "relaxed_in": "r²SCAN+rVV10", "starting_structure": "a measured one from the Crystallography Open Database"}, "values": {"gap_slope_with_pressure_meV_per_GPa": -8.8, "gap_slope_with_log_volume_eV": 0.35, "least_direct_gap_slope_with_log_volume_eV": 0.16, "hydrostatic_bulk_modulus_GPa": 40.1}, "ground_state": {"method": "r²SCAN+rVV10", "program": "dft", "energy_above_hull_meV_per_atom": 0, "band_gap_eV": 1.41, "band_gap_with_spin_orbit_eV": 1.31, "magnetic_order": "none"}, "notes_on_the_results": {"notes": ["With 2% less and more volume (steps of 0.02 in ln V), and the shape and atoms relaxed, the pressure changes by +0.84 and −0.77 GPa, which is a bulk modulus of 40.1 GPa. Each 1% of volume changes a by 0.20%, b by 0.42% and c by 0.38%.", "The r²SCAN+rVV10 gap changes by −6 meV when squeezed and by +8 meV when stretched, so dE/d ln V is 0.35 eV and dE/dP is −8.8 meV per GPa.", "The least direct gap changes by −3 meV when squeezed and by +3 meV when stretched, so its dE/d ln V is 0.16 eV and its dE/dP is −4.1 meV per GPa.", "A slope of under 1 eV in the volume is within the method's error, so even its sign is unsure.", "The remaining notes are on the crystal's structure and ground state.", "Spin–orbit coupling narrows the gap in r²SCAN+rVV10 little, if at all. In our tests on such compounds of Pb, Bi or Po, that gap was typically 20 to 30% narrower than HSE06's, which may itself be too wide."]}, "run_times": {"this_property": ["r²SCAN+rVV10 relaxation in a fixed cell, 6 runs (18 atoms, 80 k-points): from 46 s (3 steps) to 1.9 min (6 steps) on 16 vCPUs (AMD EPYC), summing to 7.5 min.", "r²SCAN+rVV10 single point with band energies, 3 runs (18 atoms, 20 k-points, bands at 22 k-points): 15 to 26 s each on 16 vCPUs (AMD EPYC), summing to 60 s.", "Together these used 2.3 vCPU-hours."]}}